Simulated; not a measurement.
{"formula": "Li2YPuF8", "space_group": "I-4", "property": "relaxed structure and formation energy", "method": {"name": "r²SCAN", "program": "dft", "known_error": "On compounds of Pa to Cm in our tests, with or without rVV10, it missed over 50 measured formation enthalpies by 0.07 to 0.08 eV per atom and 147 volumes by 2.2% on average."}, "notes": ["A learned potential took the relaxation's first steps, and DFT finished it. No distortion of lower symmetry was looked for, except any that an order of spins or orbitals brings, so the crystal may be unstable against one.", "The values with spin–orbit coupling rest on a further run, with no atom moved and the spins started along c. All the others leave it out. With Pa to Cm we haven't tested the coupling's effect on the formation energy against measurement, and it can differ much between functionals and between programs.", "The hull is built from a list of measured and predicted phases of these elements, in the same method. Most of those were relaxed by a learned potential and then loosely by DFT, which in a few left the potential's cell as it was.", "In our tests the cohesive energies of 22 transition metals missed by 0.4 eV per atom on average, and a compound carries its elements' errors in proportion.", "In our tests the cohesive energies of Th to Cm missed by up to 1 eV per atom.", "The density takes Pu's mass number as 244.", "A label such as Li1 counts that element's sites, in the structure's order.", "The formation energy is relative to bcc Li, hcp Y (ferromagnetic in r²SCAN, unlike the real metal; the moments lower that metal by about 40 meV per Y atom), distorted δ-Pu (not its usual form, antiferromagnetic in r²SCAN, unlike the real metal) and F₂ molecules.", "Our list of phases has no other structure of this formula, so none was compared.", "A partly filled 5f shell has several states in r²SCAN, and a calculation can end in one that is up to 0.1 eV per atom above the lowest, with another gap and another ranking of the magnetic orders.", "The moments on plutonium are the spins alone, without the orbital moment, which opposes the spin and is usually as large or larger. The real moments on plutonium, and their order, may be quite different, or they may vanish. With five 5f electrons plutonium's real moment is about 1 μB at most, and with six it is zero, so a larger spin here doesn't mean a larger real moment.", "Plutonium has no stable isotope, so this crystal is radioactive.", "With spin–orbit coupling a gap in r²SCAN is usually too narrow, so it needn't be nearer the real one than the gap without.", "r²SCAN can choose the wrong magnetic order, or give one to a crystal that really has none."], "caution": "Some of these results are doubtful; see the notes after them.", "values": {"formation_energy_eV_per_atom": -3.929, "energy_above_hull_meV_per_atom": 26, "cohesive_energy_eV_per_atom": 5.39, "band_gap_eV": 1.01, "gap_is_direct": true, "least_direct_gap_eV": 1.01, "density_g_per_cm3": 5.5, "volume_Å3_per_atom": 12.55, "magnetic_order": "ferromagnetic", "kind_of_order_is_decided_in_this_method": false, "net_moment_μB_per_formula_unit": 5.0, "formation_energy_with_spin_orbit_eV_per_atom": -3.919, "band_gap_with_spin_orbit_eV": 0.85, "dimensions_of_bonding": 3, "is_polar": false, "nearest_neighbours_Å": {"Li–F": 1.89, "Y–F": 2.25, "Pu–F": 2.36}, "neighbours": {"Li1": "4 F at 1.89 Å [LiF₄ tetrahedron, angles 102 to 126°]", "Li2": "4 F at 1.90 Å [LiF₄ tetrahedron, angles 105 to 120°]", "Y": "8 F (4 at 2.25 and 4 at 2.30 Å) [YF₈ triangular dodecahedron]", "Pu": "8 F (4 at 2.36 and 4 at 2.41 Å) [PuF₈ triangular dodecahedron]", "F1": "1 Li at 1.90 Å, 1 Y at 2.30 Å and 1 Pu at 2.36 Å", "F2": "1 Li at 1.89 Å, 1 Y at 2.25 Å and 1 Pu at 2.41 Å"}, "shortest_distances_of_other_pairs_Å": {"Li–Y": 3.69, "Li–Pu": 3.69, "Li–Li": 3.8, "Y–Pu": 3.8}, "lowest_mixture_of_other_formulas": [{"formula": "LiYF4", "space_group": "I4_1/a", "share_of_atoms": 0.5, "formation_energy_eV_per_atom": -4.058, "structure_is_from": "the Materials Project"}, {"formula": "PuF3", "space_group": "P6_3cm", "share_of_atoms": 0.333, "formation_energy_eV_per_atom": -4.194, "structure_is_by_analogy": true}, {"formula": "LiF", "space_group": "Fm-3m", "share_of_atoms": 0.167, "formation_energy_eV_per_atom": -3.171, "structure_is_from": "the Materials Project"}], "energy_above_that_mixture_meV_per_atom": 26}, "structure": {"cell": {"a": 5.216, "c": 11.074}, "sites": [["Li", "2a", 0, 0, 0], ["Li", "2c", 0, 0.5, 0.25], ["Y", "2b", 0, 0, 0.5], ["Pu", "2d", 0, 0.5, 0.75], ["F", "8g", 0.153, 0.224, 0.336], ["F", "8g", 0.1703, 0.725, 0.9222]], "relaxed_in": "r²SCAN", "before_relaxation": {"source": "a calculated one from the Alexandria database", "space_group": "I-4", "cell": {"a": 5.303, "c": 11.151}, "sites": [["Li", "2a", 0, 0, 0], ["Li", "2c", 0, 0.5, 0.25], ["Y", "2b", 0, 0, 0.5], ["Pu", "2d", 0, 0.5, 0.75], ["F", "8g", 0.1578, 0.2224, 0.3364], ["F", "8g", 0.1732, 0.724, 0.9207]]}}, "notes_on_the_results": {"notes": ["The lowest orders that were compared lie within 1 meV per magnetic atom of each other, so in this method the crystal would order only below about 10 K, if at all, unless other pairs of spins couple more strongly.", "Through its 4 F, each Li shares corners with 4 Y and 4 Pu. Through its 8 F, Y shares edges with 4 Pu, and corners with 8 Li. Through its 8 F, Pu shares edges with 4 Y, and corners with 8 Li.", "The magnetic order is undecided, since the lowest states are too close to rank with confidence.", "A distortion to a lower symmetry strains the crystal by up to 0.5% and shifts atoms by up to 0.04 Å, which is averaged out in the structure that is given. Before that averaging, Pu has 8 F (4 at 2.36, 2 at 2.38 and 2 at 2.44 Å).", "The band gap is direct, at the zone-boundary point k = (0.5, 0, 0.5). Both edges of the gap belong to the majority spin. r²SCAN puts the filled 5f levels of plutonium too high and the empty ones too low, so the real gap may be much wider than r²SCAN's, as it was by 1.5 to 2 eV in our tests of three dioxides. Here k is in the reciprocal axes of the conventional cell.", "A run with spin–orbit coupling can settle in several states, so it was started both afresh and from the saved density of a run without the coupling. The start from the density gives the values with the coupling, since it ended 178 meV per Pu atom below the fresh start, which had a gap of 0.17 eV. These starts can't rule out a still lower state. Each run that read the density was on the DFT code, and its time includes a repeat of the run that saved it."]}, "run_times": {"relaxation_and_ground_state": ["The learned potential PET-OMat, first guess at the structure, which DFT may not use (12 atoms): 8 s on 4 vCPUs (AMD EPYC).", "r²SCAN single point, 10 runs (12 atoms, spin-polarised): from 20 s (75 k-points) to 97 s (112 k-points, light settings) on 4 vCPUs, summing to 8.0 min.", "r²SCAN single point, 11 runs (spin-polarised): from 22 s (24 atoms, 48 k-points, light settings) to 3.4 min (24 atoms, 140 k-points) on 16 vCPUs, summing to 11 min.", "r²SCAN relaxation, 3 runs (spin-polarised): from 65 s (12 atoms, 245 k-points, 6 steps) to 10 min (24 atoms, 80 k-points, 14 steps) on 16 vCPUs (AMD EPYC), summing to 15 min.", "r²SCAN single point with band energies, 2 runs (12 atoms, 245 k-points, spin-polarised): 25 s (bands at 51 k-points) and 72 s (bands at 125 k-points) on 16 vCPUs.", "r²SCAN single point with band energies (12 atoms, 36 k-points, bands at 17 k-points, spin-polarised): 84 s on 4 vCPUs (Intel Xeon).", "r²SCAN+SOC single point with band energies, 2 runs (12 atoms, 36 k-points): 30 s (bands at 17 k-points) and 53 s (with a search for the band edges over many further k-points) on 16 vCPUs (AMD EPYC).", "r²SCAN+SOC single point with band energies, 2 runs (12 atoms, 36 k-points): 2.1 min (bands at 17 k-points) and 9.9 min (with a search for the band edges over many further k-points) on 4 vCPUs (Intel Xeon).", "Together these used 9.2 vCPU-hours."]}}